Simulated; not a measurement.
{"material": "amorphous Al₀.₉Si₀.₁O₁.₅₅ on GaN", "family": "amorphous insulators on GaN and silicon carbide", "design": {"channel": "GaN", "host": "Al", "guest": "Si", "share": 0.1, "nitrogen": 0}, "what": "one periodic stack of amorphous Al₀.₉Si₀.₁O₁.₅₅ and GaN(0001), with two interfaces", "formula": "Al46Ga120H18N120O88Si5", "method": "Quenched from the melt with the learned potential PET-MAD, and partly relaxed in r²SCAN with the channel's inner planes held. The barriers use this stack's line-up, HSE06 edges for the channel, and dielectric-dependent PBE0 edges for the vibrating glass. The channel is two mirrored halves, whose backs are capped with hydrogen and face each other across a gap.", "check_against_measurements": {"summary": "Barriers for holes were compared with 18 photoemission values from three groups, mostly of simple oxides on GaN. A change of insulator within one group's values was 0.63 eV off, against 1.03 eV for predicting no change, but among the metal oxides alone it was hardly better than predicting no change. Barriers for electrons failed the same check (1.6 eV off, no better than no change), and oxynitrides, the interface's own dipole and the other properties are unchecked.", "properties": {"barrier for holes": {"bar": "missed, with an error in a change of 0.63 eV, where 0.5 was allowed and predicting no change gives 1.03", "least_change_taken_as_resolved": "0.65 eV"}}, "failed": {"barrier for electrons": "an error in a change of 1.63 eV, against a bar of 0.50 and 1.60 for predicting no change"}}, "caveats": ["The hybrid's gaps of these glasses can miss those of real films by about 2 eV either way. Silica's is 9.9 eV against a measured 8.9 (Afanas'ev and Stesmans, 2000), and MgO's barriers on GaN are 2.3 eV for holes and 0.1 for electrons, against a measured 1.2 and 2.8 (Supardan and colleagues, 2019)."], "caution": "Some of these results are doubtful; see the notes after them.", "against_photoemission": "This very pair wasn't compared. In the check's Al₂O₃ on GaN, the insulator's conduction edge over the channel's valence edge is 0.13 eV above the median of 3 series of measurements (whose values span 0.8 eV), and the barrier for holes is within 0.1 eV of the median of 2 series of measurements (whose values span 0.8 eV). This design may miss by another amount.", "quench_ps": 13.8, "barriers_ev": {"electrons": 3.068, "holes": 1.279}, "r2scan_gap_at_one_k_point_ev": 1.678, "largest_force_left_ev_angstrom": 0.045, "structure_from_learned_potential": {"lattice_angstrom": [[9.567, 5.524, 0.0], [-9.567, 5.524, 0.0], [0.0, 0.0, 47.603]], "sites_fractional": [["Ga", 0.0039, 0.5064, 0.588], ["Ga", 0.1688, 0.8391, 0.5889], ["Ga", 0.9993, 0.0045, 0.5924], ["Ga", 0.171, 0.3422, 0.5897], ["Ga", 0.3377, 0.6779, 0.5882], ["Ga", 0.3317, 0.1737, 0.5873], ["Ga", 0.5097, 0.5116, 0.5862], ["Ga", 0.6688, 0.8415, 0.5909], ["Ga", 0.4979, 0.0097, 0.5875], ["Ga", 0.6694, 0.3402, 0.5897], ["Ga", 0.8348, 0.6707, 0.5898], ["Ga", 0.8445, 0.1751, 0.5923], ["N", 0.1694, 0.6734, 0.5746], ["N", 0.3293, 0.0062, 0.5742], ["N", 0.1644, 0.1734, 0.5765], ["N", 0.3385, 0.5092, 0.5758], ["N", 0.5035, 0.8436, 0.5761], ["N", 0.5034, 0.339, 0.5746], ["N", 0.6749, 0.679, 0.5755], ["N", 0.8343, 0.0052, 0.5768], ["N", 0.6732, 0.1738, 0.5777], ["N", 0.835, 0.5038, 0.576], ["N", 0.0006, 0.8381, 0.5771], ["N", 0.0066, 0.342, 0.5758], ["Ga", 0.1669, 0.6675, 0.5343], ["Ga", 0.3321, 0.0002, 0.5339], ["Ga", 0.1653, 0.167, 0.5352], ["Ga", 0.3332, 0.5007, 0.5347], ["Ga", 0.5011, 0.8345, 0.5349], ["Ga", 0.5007, 0.3335, 0.5342], ["Ga", 0.6688, 0.6694, 0.5346], ["Ga", 0.8336, 0.0007, 0.5359], ["Ga", 0.6689, 0.1681, 0.5356], ["Ga", 0.8334, 0.5004, 0.5348], ["Ga", 0.0001, 0.8344, 0.5356], ["Ga", 0.0006, 0.3339, 0.535], ["N", 0.0, 0.5, 0.5214], ["N", 0.1667, 0.8333, 0.5214], ["N", 0.0, 0.0, 0.5214], ["N", 0.1667, 0.3333, 0.5214], ["N", 0.3333, 0.6667, 0.5214], ["N", 0.3333, 0.1667, 0.5214], ["N", 0.5, 0.5, 0.5214], ["N", 0.6667, 0.8333, 0.5214], ["N", 0.5, 0.0, 0.5214], ["N", 0.6667, 0.3333, 0.5214], ["N", 0.8333, 0.6667, 0.5214], ["N", 0.8333, 0.1667, 0.5214], ["Ga", 0.0, 0.5, 0.4803], ["Ga", 0.1667, 0.8333, 0.4803], ["Ga", 0.0, 0.0, 0.4803], ["Ga", 0.1667, 0.3333, 0.4803], ["Ga", 0.3333, 0.6667, 0.4803], ["Ga", 0.3333, 0.1667, 0.4803], ["Ga", 0.5, 0.5, 0.4803], ["Ga", 0.6667, 0.8333, 0.4803], ["Ga", 0.5, 0.0, 0.4803], ["Ga", 0.6667, 0.3333, 0.4803], ["Ga", 0.8333, 0.6667, 0.4803], ["Ga", 0.8333, 0.1667, 0.4803], ["N", 0.1667, 0.6667, 0.4668], ["N", 0.3333, 1.0, 0.4668], ["N", 0.1667, 0.1667, 0.4668], ["N", 0.3333, 0.5, 0.4668], ["N", 0.5, 0.8333, 0.4668], ["N", 0.5, 0.3333, 0.4668], ["N", 0.6667, 0.6667, 0.4668], ["N", 0.8333, 1.0, 0.4668], ["N", 0.6667, 0.1667, 0.4668], ["N", 0.8333, 0.5, 0.4668], ["N", 0.0, 0.8333, 0.4668], ["N", 1.0, 0.3333, 0.4668], ["Ga", 0.1667, 0.6667, 0.4257], ["Ga", 0.3333, 1.0, 0.4257], ["Ga", 0.1667, 0.1667, 0.4257], ["Ga", 0.3333, 0.5, 0.4257], ["Ga", 0.5, 0.8333, 0.4257], ["Ga", 0.5, 0.3333, 0.4257], ["Ga", 0.6667, 0.6667, 0.4257], ["Ga", 0.8333, 1.0, 0.4257], ["Ga", 0.6667, 0.1667, 0.4257], ["Ga", 0.8333, 0.5, 0.4257], ["Ga", 0.0, 0.8333, 0.4257], ["Ga", 1.0, 0.3333, 0.4257], ["N", 0.0, 0.5, 0.4123], ["N", 0.1667, 0.8333, 0.4123], ["N", 0.0, 0.0, 0.4123], ["N", 0.1667, 0.3333, 0.4123], ["N", 0.3333, 0.6667, 0.4123], ["N", 0.3333, 0.1667, 0.4123], ["N", 0.5, 0.5, 0.4123], ["N", 0.6667, 0.8333, 0.4123], ["N", 0.5, 0.0, 0.4123], ["N", 0.6667, 0.3333, 0.4123], ["N", 0.8333, 0.6667, 0.4123], ["N", 0.8333, 0.1667, 0.4123], ["Ga", 0.0, 0.5, 0.3712], ["Ga", 0.1667, 0.8333, 0.3712], ["Ga", 0.0, 0.0, 0.3712], ["Ga", 0.1667, 0.3333, 0.3712], ["Ga", 0.3333, 0.6667, 0.3712], ["Ga", 0.3333, 0.1667, 0.3712], ["Ga", 0.5, 0.5, 0.3712], ["Ga", 0.6667, 0.8333, 0.3712], ["Ga", 0.5, 0.0, 0.3712], ["Ga", 0.6667, 0.3333, 0.3712], ["Ga", 0.8333, 0.6667, 0.3712], ["Ga", 0.8333, 0.1667, 0.3712], ["N", 0.1667, 0.6667, 0.3577], ["N", 0.3333, 1.0, 0.3577], ["N", 0.1667, 0.1667, 0.3577], ["N", 0.3333, 0.5, 0.3577], ["N", 0.5, 0.8333, 0.3577], ["N", 0.5, 0.3333, 0.3577], ["N", 0.6667, 0.6667, 0.3577], ["N", 0.8333, 1.0, 0.3577], ["N", 0.6667, 0.1667, 0.3577], ["N", 0.8333, 0.5, 0.3577], ["N", 0.0, 0.8333, 0.3577], ["N", 1.0, 0.3333, 0.3577], ["H", 0.3333, 1.0, 0.3363], ["H", 0.1667, 0.1667, 0.3363], ["H", 0.3333, 0.5, 0.3363], ["H", 0.5, 0.8333, 0.3363], ["H", 0.6667, 0.6667, 0.3363], ["H", 0.6667, 0.1667, 0.3363], ["H", 0.8333, 0.5, 0.3363], ["H", 0.0, 0.8333, 0.3363], ["H", 1.0, 0.3333, 0.3363], ["Ga", 0.9971, 0.4981, 0.002], ["Ga", 0.1699, 0.8312, 0.0022], ["Ga", 0.0009, 0.0011, 0.9991], ["Ga", 0.1678, 0.3306, 0.9997], ["Ga", 0.3299, 0.6584, 0.0017], ["Ga", 0.3398, 0.1629, 0.0005], ["Ga", 0.49, 0.4892, 0.996], ["Ga", 0.6634, 0.8289, 0.0057], ["Ga", 0.4985, 0.9947, 0.0021], ["Ga", 0.6643, 0.33, 0.0007], ["Ga", 0.84, 0.6678, 0.997], ["Ga", 0.834, 0.1688, 0.001], ["N", 0.1636, 0.6614, 0.0151], ["N", 0.3341, 0.9974, 0.0151], ["N", 0.1689, 0.1627, 0.0128], ["N", 0.3318, 0.4933, 0.014], ["N", 0.4998, 0.8301, 0.0152], ["N", 0.5016, 0.3326, 0.0137], ["N", 0.6653, 0.6606, 0.0097], ["N", 0.8318, 0.999, 0.013], ["N", 0.6665, 0.1634, 0.014], ["N", 0.8282, 0.5007, 0.0138], ["N", 0.0008, 0.8349, 0.0128], ["N", 0.002, 0.3317, 0.014], ["Ga", 0.1663, 0.6658, 0.0553], ["Ga", 0.3332, 0.0002, 0.0554], ["Ga", 0.1675, 0.1664, 0.0541], ["Ga", 0.3333, 0.4986, 0.0544], ["Ga", 0.4989, 0.8331, 0.0559], ["Ga", 0.5003, 0.3336, 0.0543], ["Ga", 0.6662, 0.6631, 0.0539], ["Ga", 0.8345, 0.0012, 0.0551], ["Ga", 0.6668, 0.1667, 0.0549], ["Ga", 0.8323, 0.5004, 0.0546], ["Ga", 0.9999, 0.8335, 0.0542], ["Ga", 0.0014, 0.3338, 0.0548], ["N", 0.0, 0.5, 0.068], ["N", 0.1667, 0.8333, 0.068], ["N", 0.0, 0.0, 0.068], ["N", 0.1667, 0.3333, 0.068], ["N", 0.3333, 0.6667, 0.068], ["N", 0.3333, 0.1667, 0.068], ["N", 0.5, 0.5, 0.068], ["N", 0.6667, 0.8333, 0.068], ["N", 0.5, 0.0, 0.068], ["N", 0.6667, 0.3333, 0.068], ["N", 0.8333, 0.6667, 0.068], ["N", 0.8333, 0.1667, 0.068], ["Ga", 0.0, 0.5, 0.1091], ["Ga", 0.1667, 0.8333, 0.1091], ["Ga", 0.0, 0.0, 0.1091], ["Ga", 0.1667, 0.3333, 0.1091], ["Ga", 0.3333, 0.6667, 0.1091], ["Ga", 0.3333, 0.1667, 0.1091], ["Ga", 0.5, 0.5, 0.1091], ["Ga", 0.6667, 0.8333, 0.1091], ["Ga", 0.5, 0.0, 0.1091], ["Ga", 0.6667, 0.3333, 0.1091], ["Ga", 0.8333, 0.6667, 0.1091], ["Ga", 0.8333, 0.1667, 0.1091], ["N", 0.1667, 0.6667, 0.1226], ["N", 0.3333, 1.0, 0.1226], ["N", 0.1667, 0.1667, 0.1226], ["N", 0.3333, 0.5, 0.1226], ["N", 0.5, 0.8333, 0.1226], ["N", 0.5, 0.3333, 0.1226], ["N", 0.6667, 0.6667, 0.1226], ["N", 0.8333, 1.0, 0.1226], ["N", 0.6667, 0.1667, 0.1226], ["N", 0.8333, 0.5, 0.1226], ["N", 0.0, 0.8333, 0.1226], ["N", 1.0, 0.3333, 0.1226], ["Ga", 0.1667, 0.6667, 0.1637], ["Ga", 0.3333, 1.0, 0.1637], ["Ga", 0.1667, 0.1667, 0.1637], ["Ga", 0.3333, 0.5, 0.1637], ["Ga", 0.5, 0.8333, 0.1637], ["Ga", 0.5, 0.3333, 0.1637], ["Ga", 0.6667, 0.6667, 0.1637], ["Ga", 0.8333, 1.0, 0.1637], ["Ga", 0.6667, 0.1667, 0.1637], ["Ga", 0.8333, 0.5, 0.1637], ["Ga", 0.0, 0.8333, 0.1637], ["Ga", 1.0, 0.3333, 0.1637], ["N", 0.0, 0.5, 0.1771], ["N", 0.1667, 0.8333, 0.1771], ["N", 0.0, 0.0, 0.1771], ["N", 0.1667, 0.3333, 0.1771], ["N", 0.3333, 0.6667, 0.1771], ["N", 0.3333, 0.1667, 0.1771], ["N", 0.5, 0.5, 0.1771], ["N", 0.6667, 0.8333, 0.1771], ["N", 0.5, 0.0, 0.1771], ["N", 0.6667, 0.3333, 0.1771], ["N", 0.8333, 0.6667, 0.1771], ["N", 0.8333, 0.1667, 0.1771], ["Ga", 0.0, 0.5, 0.2182], ["Ga", 0.1667, 0.8333, 0.2182], ["Ga", 0.0, 0.0, 0.2182], ["Ga", 0.1667, 0.3333, 0.2182], ["Ga", 0.3333, 0.6667, 0.2182], ["Ga", 0.3333, 0.1667, 0.2182], ["Ga", 0.5, 0.5, 0.2182], ["Ga", 0.6667, 0.8333, 0.2182], ["Ga", 0.5, 0.0, 0.2182], ["Ga", 0.6667, 0.3333, 0.2182], ["Ga", 0.8333, 0.6667, 0.2182], ["Ga", 0.8333, 0.1667, 0.2182], ["N", 0.1667, 0.6667, 0.2317], ["N", 0.3333, 1.0, 0.2317], ["N", 0.1667, 0.1667, 0.2317], ["N", 0.3333, 0.5, 0.2317], ["N", 0.5, 0.8333, 0.2317], ["N", 0.5, 0.3333, 0.2317], ["N", 0.6667, 0.6667, 0.2317], ["N", 0.8333, 1.0, 0.2317], ["N", 0.6667, 0.1667, 0.2317], ["N", 0.8333, 0.5, 0.2317], ["N", 0.0, 0.8333, 0.2317], ["N", 1.0, 0.3333, 0.2317], ["H", 0.3333, 1.0, 0.2531], ["H", 0.1667, 0.1667, 0.2531], ["H", 0.3333, 0.5, 0.2531], ["H", 0.5, 0.8333, 0.2531], ["H", 0.6667, 0.6667, 0.2531], ["H", 0.6667, 0.1667, 0.2531], ["H", 0.8333, 0.5, 0.2531], ["H", 0.0, 0.8333, 0.2531], ["H", 1.0, 0.3333, 0.2531], ["Al", 0.8815, 0.7158, 0.6949], ["O", 0.288, 0.2477, 0.7091], ["O", 0.1894, 0.814, 0.9644], ["O", 0.4025, 0.0718, 0.7237], ["O", 0.8155, 0.997, 0.7826], ["O", 0.9634, 0.0104, 0.9603], ["O", 0.3882, 0.7939, 0.9145], ["O", 0.3515, 0.6749, 0.965], ["Al", 0.9241, 0.3045, 0.7251], ["O", 0.1147, 0.1753, 0.8609], ["Al", 0.4896, 0.646, 0.8102], ["Si", 0.2888, 0.0063, 0.7504], ["O", 0.566, 0.0531, 0.8156], ["Al", 0.24, 0.6371, 0.9008], ["O", 0.7406, 0.5545, 0.6806], ["Al", 0.4974, 0.1258, 0.9433], ["O", 0.4154, 0.3868, 0.8559], ["O", 0.1056, 0.3752, 0.7174], ["O", 0.8222, 0.3539, 0.7082], ["O", 0.218, 0.1857, 0.9164], ["O", 0.7805, 0.002, 0.6699], ["O", 0.8424, 0.8624, 0.8586], ["Al", 0.2663, 0.29, 0.7697], ["Al", 0.0058, 0.6686, 0.6411], ["O", 0.1196, 0.6407, 0.9227], ["Al", 0.6287, 0.0381, 0.8506], ["O", 0.208, 0.6795, 0.8667], ["Si", 0.6295, 0.8706, 0.6596], ["O", 0.0166, 0.6954, 0.6779], ["O", 0.6438, 0.2559, 0.7695], ["Al", 0.9082, 0.86, 0.9377], ["O", 0.3524, 0.5818, 0.8366], ["Al", 0.9443, 0.1016, 0.6497], ["O", 0.7799, 0.8516, 0.9181], ["O", 0.481, 0.3829, 0.6669], ["O", 0.2249, 0.3948, 0.6301], ["Si", 0.8313, 0.3399, 0.9495], ["O", 0.5732, 0.3529, 0.7207], ["O", 0.7863, 0.0519, 0.8355], ["O", 0.5147, 0.9206, 0.6611], ["Al", 0.0312, 0.6957, 0.7458], ["O", 0.5443, 0.9328, 0.716], ["O", 0.4729, 0.9768, 0.9639], ["O", 0.1778, 0.5602, 0.6753], ["O", 0.1648, 0.8149, 0.6281], ["O", 0.5294, 0.5159, 0.6247], ["O", 0.8439, 0.3533, 0.9168], ["O", 0.2553, 0.4811, 0.8905], ["O", 0.873, 0.6232, 0.7269], ["O", 0.5937, 0.7589, 0.6852], ["Al", 0.4272, 0.9067, 0.7985], ["Al", 0.9445, 0.1631, 0.7697], ["O", 0.0406, 0.3675, 0.8572], ["O", 0.8918, 0.8677, 0.7033], ["O", 0.2745, 0.2624, 0.8079], ["Al", 0.4139, 0.5331, 0.8683], ["O", 0.381, 0.6563, 0.7193], ["O", 0.6391, 0.7884, 0.741], ["Al", 0.341, 0.8531, 0.6437], ["O", 0.4431, 0.4377, 0.9602], ["Al", 0.9522, 0.4402, 0.7897], ["Al", 0.8245, 0.9283, 0.821], ["Al", 0.1833, 0.5285, 0.6412], ["O", 0.4783, 0.1467, 0.6759], ["O", 0.1548, 0.2873, 0.9611], ["Al", 0.6591, 0.8451, 0.775], ["Al", 0.1278, 0.2276, 0.7148], ["Al", 0.7801, 0.1915, 0.8989], ["O", 0.4418, 0.021, 0.6241], ["O", 0.6494, 0.8251, 0.629], ["O", 0.2697, 0.8289, 0.818], ["O", 0.8748, 0.1232, 0.7294], ["Al", 0.4845, 0.1828, 0.6401], ["Al", 0.1646, 0.6854, 0.6932], ["Al", 0.0127, 0.8928, 0.8505], ["Al", 0.4367, 0.2657, 0.695], ["O", 0.37, 0.1689, 0.9617], ["O", 0.1375, 0.6356, 0.7299], ["Al", 0.6345, 0.2337, 0.8052], ["O", 0.2891, 0.4542, 0.7619], ["O", 0.0938, 0.5422, 0.8136], ["Al", 0.6585, 0.498, 0.6466], ["Al", 0.3087, 0.2829, 0.9465], ["O", 0.0292, 0.5278, 0.6272], ["Al", 0.8878, 0.2432, 0.8359], ["O", 0.9052, 0.2037, 0.6281], ["O", 0.1317, 0.8824, 0.746], ["O", 0.6778, 0.7697, 0.8079], ["O", 0.177, 0.9534, 0.8705], ["O", 0.3239, 0.6922, 0.6273], ["Si", 0.5364, 0.7818, 0.716], ["Al", 0.2355, 0.5266, 0.7349], ["Al", 0.3379, 0.8072, 0.9495], ["O", 0.5224, 0.2786, 0.821], ["Al", 0.1084, 0.1705, 0.8248], ["O", 0.3486, 0.2118, 0.6262], ["O", 0.9878, 0.6201, 0.7796], ["O", 0.012, 0.9866, 0.8193], ["Al", 0.7511, 0.458, 0.7104], ["O", 0.9449, 0.4819, 0.965], ["O", 0.9467, 0.3327, 0.7624], ["O", 0.8351, 0.632, 0.6289], ["O", 0.6418, 0.3372, 0.6293], ["O", 0.6546, 0.9658, 0.8841], ["O", 0.2897, 0.8539, 0.681], ["Al", 0.4562, 0.9885, 0.6937], ["Al", 0.9931, 0.1718, 0.9437], ["Al", 0.7106, 0.8339, 0.8848], ["O", 0.0299, 0.7535, 0.8381], ["O", 0.3677, 0.0277, 0.916], ["O", 0.3421, 0.174, 0.7617], ["O", 0.4808, 0.7844, 0.7898], ["O", 0.6175, 0.113, 0.9185], ["O", 0.8932, 0.7128, 0.9587], ["Al", 0.3727, 0.3753, 0.6392], ["O", 0.6683, 0.2875, 0.9617], ["Al", 0.212, 0.0259, 0.9056], ["O", 0.4988, 0.496, 0.8039], ["Al", 0.1753, 0.5344, 0.8444], ["Si", 0.437, 0.3586, 0.8235], ["Al", 0.8678, 0.008, 0.7022], ["Al", 0.106, 0.2917, 0.8835], ["Al", 0.5163, 0.2255, 0.7469], ["O", 0.0075, 0.2327, 0.8073], ["O", 0.4393, 0.9566, 0.8638], ["O", 0.1009, 0.1779, 0.754], ["Al", 0.049, 0.724, 0.9405], ["Al", 0.2539, 0.8547, 0.855], ["O", 0.9606, 0.1997, 0.9084], ["O", 0.5596, 0.6803, 0.8775], ["O", 0.0004, 0.0078, 0.63], ["O", 0.0617, 0.8766, 0.9222], ["Al", 0.4914, 0.9614, 0.8992], ["O", 0.7519, 0.2143, 0.8635], ["O", 0.3726, 0.9594, 0.7703], ["O", 0.8193, 0.3281, 0.8132], ["O", 0.024, 0.1433, 0.6845], ["Al", 0.091, 0.7022, 0.8104], ["O", 0.8645, 0.21, 0.9614]]}, "structure_after_r2scan": {"lattice_angstrom": [[9.567, 5.524, 0.0], [-9.567, 5.524, 0.0], [0.0, 0.0, 47.603]], "sites_fractional": [["Ga", 0.0025, 0.504, 0.5879], ["Ga", 0.1674, 0.8365, 0.5891], ["Ga", 0.9978, 0.0021, 0.5922], ["Ga", 0.1701, 0.3396, 0.5896], ["Ga", 0.3362, 0.6751, 0.5883], ["Ga", 0.3307, 0.171, 0.5873], ["Ga", 0.5083, 0.5089, 0.5865], ["Ga", 0.6674, 0.8388, 0.5909], ["Ga", 0.4967, 0.0067, 0.5878], ["Ga", 0.6676, 0.3371, 0.5898], ["Ga", 0.8336, 0.6682, 0.5901], ["Ga", 0.8433, 0.1721, 0.5923], ["N", 0.1685, 0.6714, 0.5745], ["N", 0.3282, 0.0038, 0.5743], ["N", 0.1637, 0.1712, 0.5764], ["N", 0.3378, 0.5072, 0.5758], ["N", 0.5021, 0.8412, 0.5761], ["N", 0.5024, 0.3368, 0.5746], ["N", 0.6736, 0.6763, 0.5757], ["N", 0.8328, 0.0025, 0.5766], ["N", 0.6718, 0.1711, 0.5777], ["N", 0.8334, 0.5012, 0.576], ["N", 0.9995, 0.8355, 0.5771], ["N", 0.0056, 0.3396, 0.5758], ["Ga", 0.1669, 0.6675, 0.5344], ["Ga", 0.3319, 0.9999, 0.5341], ["Ga", 0.1652, 0.1668, 0.5352], ["Ga", 0.3333, 0.5006, 0.5348], ["Ga", 0.5009, 0.8344, 0.535], ["Ga", 0.5007, 0.3334, 0.5343], ["Ga", 0.6688, 0.6691, 0.5349], ["Ga", 0.8333, 0.0004, 0.5359], ["Ga", 0.6686, 0.1677, 0.5358], ["Ga", 0.8331, 0.5001, 0.535], ["Ga", 0.9999, 0.834, 0.5358], ["Ga", 0.0006, 0.3336, 0.5351], ["N", 0.0, 0.5, 0.5214], ["N", 0.1667, 0.8333, 0.5214], ["N", 0.0, 0.0, 0.5214], ["N", 0.1667, 0.3333, 0.5214], ["N", 0.3333, 0.6667, 0.5214], ["N", 0.3333, 0.1667, 0.5214], ["N", 0.5, 0.5, 0.5214], ["N", 0.6667, 0.8333, 0.5214], ["N", 0.5, 0.0, 0.5214], ["N", 0.6667, 0.3333, 0.5214], ["N", 0.8333, 0.6667, 0.5214], ["N", 0.8333, 0.1667, 0.5214], ["Ga", 0.0, 0.5, 0.4803], ["Ga", 0.1667, 0.8333, 0.4803], ["Ga", 0.0, 0.0, 0.4803], ["Ga", 0.1667, 0.3333, 0.4803], ["Ga", 0.3333, 0.6667, 0.4803], ["Ga", 0.3333, 0.1667, 0.4803], ["Ga", 0.5, 0.5, 0.4803], ["Ga", 0.6667, 0.8333, 0.4803], ["Ga", 0.5, 0.0, 0.4803], ["Ga", 0.6667, 0.3333, 0.4803], ["Ga", 0.8333, 0.6667, 0.4803], ["Ga", 0.8333, 0.1667, 0.4803], ["N", 0.1667, 0.6667, 0.4668], ["N", 0.3333, 1.0, 0.4668], ["N", 0.1667, 0.1667, 0.4668], ["N", 0.3333, 0.5, 0.4668], ["N", 0.5, 0.8333, 0.4668], ["N", 0.5, 0.3333, 0.4668], ["N", 0.6667, 0.6667, 0.4668], ["N", 0.8333, 1.0, 0.4668], ["N", 0.6667, 0.1667, 0.4668], ["N", 0.8333, 0.5, 0.4668], ["N", 0.0, 0.8333, 0.4668], ["N", 1.0, 0.3333, 0.4668], ["Ga", 0.1667, 0.6667, 0.4257], ["Ga", 0.3333, 1.0, 0.4257], ["Ga", 0.1667, 0.1667, 0.4257], ["Ga", 0.3333, 0.5, 0.4257], ["Ga", 0.5, 0.8333, 0.4257], ["Ga", 0.5, 0.3333, 0.4257], ["Ga", 0.6667, 0.6667, 0.4257], ["Ga", 0.8333, 1.0, 0.4257], ["Ga", 0.6667, 0.1667, 0.4257], ["Ga", 0.8333, 0.5, 0.4257], ["Ga", 0.0, 0.8333, 0.4257], ["Ga", 1.0, 0.3333, 0.4257], ["N", 0.0, 0.5, 0.4123], ["N", 0.1667, 0.8333, 0.4123], ["N", 0.0, 0.0, 0.4123], ["N", 0.1667, 0.3333, 0.4123], ["N", 0.3333, 0.6667, 0.4123], ["N", 0.3333, 0.1667, 0.4123], ["N", 0.5, 0.5, 0.4123], ["N", 0.6667, 0.8333, 0.4123], ["N", 0.5, 0.0, 0.4123], ["N", 0.6667, 0.3333, 0.4123], ["N", 0.8333, 0.6667, 0.4123], ["N", 0.8333, 0.1667, 0.4123], ["Ga", 0.0, 0.5, 0.3712], ["Ga", 0.1667, 0.8333, 0.3712], ["Ga", 0.0, 0.0, 0.3712], ["Ga", 0.1667, 0.3333, 0.3712], ["Ga", 0.3333, 0.6667, 0.3712], ["Ga", 0.3333, 0.1667, 0.3712], ["Ga", 0.5, 0.5, 0.3712], ["Ga", 0.6667, 0.8333, 0.3712], ["Ga", 0.5, 0.0, 0.3712], ["Ga", 0.6667, 0.3333, 0.3712], ["Ga", 0.8333, 0.6667, 0.3712], ["Ga", 0.8333, 0.1667, 0.3712], ["N", 0.1667, 0.6667, 0.3577], ["N", 0.3333, 1.0, 0.3577], ["N", 0.1667, 0.1667, 0.3577], ["N", 0.3333, 0.5, 0.3577], ["N", 0.5, 0.8333, 0.3577], ["N", 0.5, 0.3333, 0.3577], ["N", 0.6667, 0.6667, 0.3577], ["N", 0.8333, 1.0, 0.3577], ["N", 0.6667, 0.1667, 0.3577], ["N", 0.8333, 0.5, 0.3577], ["N", 0.0, 0.8333, 0.3577], ["N", 1.0, 0.3333, 0.3577], ["H", 0.3333, 1.0, 0.3363], ["H", 0.1667, 0.1667, 0.3363], ["H", 0.3333, 0.5, 0.3363], ["H", 0.5, 0.8333, 0.3363], ["H", 0.6667, 0.6667, 0.3363], ["H", 0.6667, 0.1667, 0.3363], ["H", 0.8333, 0.5, 0.3363], ["H", 0.0, 0.8333, 0.3363], ["H", 1.0, 0.3333, 0.3363], ["Ga", 0.9974, 0.4976, 0.0011], ["Ga", 0.1683, 0.8299, 0.0024], ["Ga", 0.9998, 0.9987, 0.999], ["Ga", 0.1677, 0.3292, 0.9988], ["Ga", 0.3282, 0.6567, 0.0013], ["Ga", 0.3398, 0.1606, 0.0], ["Ga", 0.4881, 0.4863, 0.9953], ["Ga", 0.6628, 0.8278, 0.0056], ["Ga", 0.4957, 0.99, 0.001], ["Ga", 0.6634, 0.3273, 0.0], ["Ga", 0.8378, 0.6652, 0.9973], ["Ga", 0.8328, 0.1671, 0.0008], ["N", 0.1618, 0.6599, 0.0152], ["N", 0.3338, 0.9958, 0.0151], ["N", 0.1687, 0.1612, 0.0125], ["N", 0.331, 0.4915, 0.0137], ["N", 0.4983, 0.8271, 0.015], ["N", 0.5014, 0.3307, 0.0134], ["N", 0.6638, 0.6587, 0.0098], ["N", 0.8317, 0.9983, 0.013], ["N", 0.6644, 0.16, 0.0137], ["N", 0.8281, 0.4978, 0.0135], ["N", 0.9988, 0.833, 0.013], ["N", 0.0019, 0.3309, 0.0135], ["Ga", 0.1659, 0.6654, 0.0552], ["Ga", 0.3333, 0.0002, 0.0552], ["Ga", 0.1676, 0.1663, 0.0538], ["Ga", 0.3331, 0.4982, 0.0541], ["Ga", 0.4985, 0.8329, 0.0556], ["Ga", 0.5004, 0.3334, 0.054], ["Ga", 0.6658, 0.6626, 0.0537], ["Ga", 0.8345, 0.0013, 0.055], ["Ga", 0.6662, 0.1661, 0.0546], ["Ga", 0.8323, 0.4999, 0.0543], ["Ga", 0.9997, 0.8334, 0.0541], ["Ga", 0.0017, 0.3341, 0.0545], ["N", 0.0, 0.5, 0.068], ["N", 0.1667, 0.8333, 0.068], ["N", 0.0, 0.0, 0.068], ["N", 0.1667, 0.3333, 0.068], ["N", 0.3333, 0.6667, 0.068], ["N", 0.3333, 0.1667, 0.068], ["N", 0.5, 0.5, 0.068], ["N", 0.6667, 0.8333, 0.068], ["N", 0.5, 0.0, 0.068], ["N", 0.6667, 0.3333, 0.068], ["N", 0.8333, 0.6667, 0.068], ["N", 0.8333, 0.1667, 0.068], ["Ga", 0.0, 0.5, 0.1091], ["Ga", 0.1667, 0.8333, 0.1091], ["Ga", 0.0, 0.0, 0.1091], ["Ga", 0.1667, 0.3333, 0.1091], ["Ga", 0.3333, 0.6667, 0.1091], ["Ga", 0.3333, 0.1667, 0.1091], ["Ga", 0.5, 0.5, 0.1091], ["Ga", 0.6667, 0.8333, 0.1091], ["Ga", 0.5, 0.0, 0.1091], ["Ga", 0.6667, 0.3333, 0.1091], ["Ga", 0.8333, 0.6667, 0.1091], ["Ga", 0.8333, 0.1667, 0.1091], ["N", 0.1667, 0.6667, 0.1226], ["N", 0.3333, 1.0, 0.1226], ["N", 0.1667, 0.1667, 0.1226], ["N", 0.3333, 0.5, 0.1226], ["N", 0.5, 0.8333, 0.1226], ["N", 0.5, 0.3333, 0.1226], ["N", 0.6667, 0.6667, 0.1226], ["N", 0.8333, 1.0, 0.1226], ["N", 0.6667, 0.1667, 0.1226], ["N", 0.8333, 0.5, 0.1226], ["N", 0.0, 0.8333, 0.1226], ["N", 1.0, 0.3333, 0.1226], ["Ga", 0.1667, 0.6667, 0.1637], ["Ga", 0.3333, 1.0, 0.1637], ["Ga", 0.1667, 0.1667, 0.1637], ["Ga", 0.3333, 0.5, 0.1637], ["Ga", 0.5, 0.8333, 0.1637], ["Ga", 0.5, 0.3333, 0.1637], ["Ga", 0.6667, 0.6667, 0.1637], ["Ga", 0.8333, 1.0, 0.1637], ["Ga", 0.6667, 0.1667, 0.1637], ["Ga", 0.8333, 0.5, 0.1637], ["Ga", 0.0, 0.8333, 0.1637], ["Ga", 1.0, 0.3333, 0.1637], ["N", 0.0, 0.5, 0.1771], ["N", 0.1667, 0.8333, 0.1771], ["N", 0.0, 0.0, 0.1771], ["N", 0.1667, 0.3333, 0.1771], ["N", 0.3333, 0.6667, 0.1771], ["N", 0.3333, 0.1667, 0.1771], ["N", 0.5, 0.5, 0.1771], ["N", 0.6667, 0.8333, 0.1771], ["N", 0.5, 0.0, 0.1771], ["N", 0.6667, 0.3333, 0.1771], ["N", 0.8333, 0.6667, 0.1771], ["N", 0.8333, 0.1667, 0.1771], ["Ga", 0.0, 0.5, 0.2182], ["Ga", 0.1667, 0.8333, 0.2182], ["Ga", 0.0, 0.0, 0.2182], ["Ga", 0.1667, 0.3333, 0.2182], ["Ga", 0.3333, 0.6667, 0.2182], ["Ga", 0.3333, 0.1667, 0.2182], ["Ga", 0.5, 0.5, 0.2182], ["Ga", 0.6667, 0.8333, 0.2182], ["Ga", 0.5, 0.0, 0.2182], ["Ga", 0.6667, 0.3333, 0.2182], ["Ga", 0.8333, 0.6667, 0.2182], ["Ga", 0.8333, 0.1667, 0.2182], ["N", 0.1667, 0.6667, 0.2317], ["N", 0.3333, 1.0, 0.2317], ["N", 0.1667, 0.1667, 0.2317], ["N", 0.3333, 0.5, 0.2317], ["N", 0.5, 0.8333, 0.2317], ["N", 0.5, 0.3333, 0.2317], ["N", 0.6667, 0.6667, 0.2317], ["N", 0.8333, 1.0, 0.2317], ["N", 0.6667, 0.1667, 0.2317], ["N", 0.8333, 0.5, 0.2317], ["N", 0.0, 0.8333, 0.2317], ["N", 1.0, 0.3333, 0.2317], ["H", 0.3333, 1.0, 0.2531], ["H", 0.1667, 0.1667, 0.2531], ["H", 0.3333, 0.5, 0.2531], ["H", 0.5, 0.8333, 0.2531], ["H", 0.6667, 0.6667, 0.2531], ["H", 0.6667, 0.1667, 0.2531], ["H", 0.8333, 0.5, 0.2531], ["H", 0.0, 0.8333, 0.2531], ["H", 1.0, 0.3333, 0.2531], ["Al", 0.8768, 0.7046, 0.6955], ["O", 0.2828, 0.2381, 0.7086], ["O", 0.1799, 0.8114, 0.9649], ["O", 0.3976, 0.0581, 0.7244], ["O", 0.8101, 0.9799, 0.7826], ["O", 0.9591, 0.0027, 0.9602], ["O", 0.3956, 0.7788, 0.9144], ["O", 0.3321, 0.6618, 0.9647], ["Al", 0.917, 0.2907, 0.7255], ["O", 0.1107, 0.1629, 0.8614], ["Al", 0.4811, 0.6291, 0.8098], ["Si", 0.2818, 0.9931, 0.7508], ["O", 0.5595, 0.0368, 0.8157], ["Al", 0.2451, 0.6269, 0.901], ["O", 0.738, 0.5427, 0.6808], ["Al", 0.4869, 0.1086, 0.9424], ["O", 0.411, 0.3715, 0.8557], ["O", 0.0986, 0.3631, 0.7175], ["O", 0.8181, 0.3429, 0.7082], ["O", 0.2176, 0.1704, 0.9166], ["O", 0.7755, 0.9928, 0.67], ["O", 0.8342, 0.8447, 0.859], ["Al", 0.2583, 0.2764, 0.7703], ["Al", 0.0028, 0.6627, 0.6416], ["O", 0.1394, 0.6529, 0.9244], ["Al", 0.6243, 0.0232, 0.8505], ["O", 0.2035, 0.6644, 0.8674], ["Si", 0.624, 0.8624, 0.6598], ["O", 0.0133, 0.6881, 0.6783], ["O", 0.637, 0.2382, 0.7692], ["Al", 0.9016, 0.8501, 0.9378], ["O", 0.3466, 0.5667, 0.8368], ["Al", 0.939, 0.0943, 0.6501], ["O", 0.7709, 0.8375, 0.9186], ["O", 0.4786, 0.3741, 0.667], ["O", 0.2246, 0.3916, 0.6297], ["Si", 0.8299, 0.3359, 0.9492], ["O", 0.5684, 0.3417, 0.7211], ["O", 0.7808, 0.0361, 0.8354], ["O", 0.5117, 0.9156, 0.6611], ["Al", 0.0261, 0.6835, 0.7464], ["O", 0.5358, 0.9172, 0.7161], ["O", 0.4641, 0.963, 0.9633], ["O", 0.1712, 0.552, 0.6751], ["O", 0.1615, 0.8096, 0.6282], ["O", 0.5273, 0.5095, 0.625], ["O", 0.8421, 0.3469, 0.9164], ["O", 0.2499, 0.4658, 0.8909], ["O", 0.8678, 0.6115, 0.7273], ["O", 0.5851, 0.7471, 0.6847], ["Al", 0.4186, 0.8902, 0.7989], ["Al", 0.9377, 0.1467, 0.7698], ["O", 0.0341, 0.3539, 0.8572], ["O", 0.883, 0.8554, 0.7027], ["O", 0.267, 0.2439, 0.8083], ["Al", 0.4091, 0.5167, 0.8683], ["O", 0.3735, 0.6392, 0.7188], ["O", 0.6311, 0.7721, 0.741], ["Al", 0.3377, 0.8479, 0.6441], ["O", 0.4388, 0.4321, 0.9596], ["Al", 0.9469, 0.4252, 0.7899], ["Al", 0.8175, 0.9116, 0.821], ["Al", 0.1807, 0.5234, 0.6412], ["O", 0.4716, 0.137, 0.6764], ["O", 0.1524, 0.2799, 0.9604], ["Al", 0.6522, 0.8297, 0.775], ["Al", 0.1231, 0.2168, 0.715], ["Al", 0.776, 0.1841, 0.8988], ["O", 0.4383, 0.016, 0.6242], ["O", 0.6444, 0.8192, 0.6288], ["O", 0.2618, 0.8119, 0.8189], ["O", 0.8667, 0.1092, 0.7296], ["Al", 0.4809, 0.177, 0.6408], ["Al", 0.1601, 0.676, 0.6937], ["Al", 0.002, 0.8697, 0.8506], ["Al", 0.4328, 0.2577, 0.6954], ["O", 0.3714, 0.1634, 0.9613], ["O", 0.1327, 0.6241, 0.7302], ["Al", 0.6287, 0.2171, 0.805], ["O", 0.2798, 0.4403, 0.7625], ["O", 0.0883, 0.5268, 0.8138], ["Al", 0.6562, 0.491, 0.647], ["Al", 0.3071, 0.2746, 0.9459], ["O", 0.0277, 0.524, 0.6268], ["Al", 0.8828, 0.2273, 0.8356], ["O", 0.9018, 0.1972, 0.6281], ["O", 0.1247, 0.8699, 0.7454], ["O", 0.669, 0.7532, 0.8081], ["O", 0.1691, 0.9346, 0.8703], ["O", 0.3204, 0.6878, 0.6272], ["Si", 0.5284, 0.7664, 0.716], ["Al", 0.2286, 0.5133, 0.7353], ["Al", 0.3178, 0.7909, 0.9472], ["O", 0.5169, 0.2633, 0.8205], ["Al", 0.1019, 0.1528, 0.8254], ["O", 0.3466, 0.2076, 0.626], ["O", 0.9826, 0.6049, 0.7798], ["O", 0.0052, 0.969, 0.82], ["Al", 0.7463, 0.4461, 0.711], ["O", 0.9457, 0.4825, 0.9637], ["O", 0.9398, 0.3165, 0.7628], ["O", 0.8325, 0.6265, 0.629], ["O", 0.6385, 0.3308, 0.6293], ["O", 0.6506, 0.951, 0.884], ["O", 0.2853, 0.8437, 0.6812], ["Al", 0.4507, 0.9782, 0.6944], ["Al", 0.9897, 0.1647, 0.9436], ["Al", 0.7032, 0.8173, 0.8851], ["O", 0.0137, 0.7294, 0.838], ["O", 0.3544, 0.0, 0.9167], ["O", 0.3351, 0.1614, 0.7616], ["O", 0.4723, 0.7682, 0.7896], ["O", 0.6115, 0.1043, 0.9178], ["O", 0.8857, 0.7037, 0.959], ["Al", 0.3704, 0.3699, 0.6397], ["O", 0.6691, 0.2843, 0.9615], ["Al", 0.2043, 0.0081, 0.9054], ["O", 0.4887, 0.4781, 0.8034], ["Al", 0.1695, 0.5201, 0.8445], ["Si", 0.43, 0.3417, 0.8233], ["Al", 0.8623, 0.9972, 0.7022], ["Al", 0.0992, 0.2795, 0.8831], ["Al", 0.5098, 0.2135, 0.7472], ["O", 0.0021, 0.2154, 0.8075], ["O", 0.4359, 0.9431, 0.8642], ["O", 0.0951, 0.1648, 0.7538], ["Al", 0.0409, 0.7127, 0.9414], ["Al", 0.2521, 0.8407, 0.8557], ["O", 0.9554, 0.1898, 0.9084], ["O", 0.553, 0.6621, 0.8784], ["O", 0.9955, 0.0025, 0.6297], ["O", 0.0508, 0.861, 0.9216], ["Al", 0.4916, 0.9452, 0.8993], ["O", 0.7467, 0.2, 0.8633], ["O", 0.3601, 0.9422, 0.7712], ["O", 0.8135, 0.3113, 0.813], ["O", 0.0188, 0.1329, 0.6847], ["Al", 0.0828, 0.6851, 0.811], ["O", 0.8646, 0.2078, 0.9612]]}, "definitions": "The barrier for holes is the channel's valence edge less the insulator's, and that for electrons is the insulator's conduction edge less the channel's. By our own rule, the glass's valence edge passes over one filled level for every 20 anions, which in oxides usually puts it 0.2 to 0.7 eV under the highest, and with nitrogen can put it further. Its conduction edge passes over up to as many empty levels that are spread over fewer than ten atoms.", "notes_on_the_results": {"known_limit": "Against 12 measured cases on GaN and SiC, ten of this method's conduction edges were within about 0.8 eV, as often high as low. MgO's was about 3 eV too low, and that of an oxide of Al and Ti 1.5 eV too high. So a change in the barrier for electrons between insulators was no better than predicting none. "}, "run_times": ["r²SCAN and HSE06 on the channel's crystal (4 atoms): 11 s on 16 vCPUs (Intel Xeon).", "melt, quench and vibrations of the glass with PET-MAD, 6 runs (125 atoms): 2,697 to 4,099 s each on 4 vCPUs (AMD EPYC).", "r²SCAN relaxation of the glass in the DFT code, 6 runs (125 atoms): 99 to 333 s each on 16 vCPUs (AMD EPYC, Intel Xeon).", "levels of the glass in the DFT code, once with HSE06 and twice with dielectric-dependent PBE0, 6 runs (125 atoms): 133 to 356 s each on 16 vCPUs (AMD EPYC, Intel Xeon).", "melt and quench of the insulator on the channel with PET-MAD, 10 runs (307 atoms): 721 to 2,432 s each on 16 vCPUs (AMD EPYC, Intel Xeon).", "r²SCAN relaxation of the stack in the DFT code, 10 runs (397 atoms): 259 to 775 s each on 16 vCPUs (AMD EPYC, Intel Xeon)."]}